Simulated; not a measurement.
{"formula": "MgHfZrCu", "space_group": "P4mm", "property": "plasma frequency and Fermi velocity", "method": {"name": "r²SCAN", "program": "The DFT code and BoltzTraP2 26.3.1", "known_error": "In our tests on 28 metals, its plasma frequencies missed the measured ones by 13% in the median and were mostly too high, most of all in the magnets Fe and FeSn, at 1.7 and 2.6 times the measured."}, "notes": ["BoltzTraP2 interpolated the bands from 594 irreducible k-points. The sums over the Fermi surface are at 300 K, without spin–orbit coupling. The plasma frequency is Drude's, unscreened. All electrons are taken to have one mean free path λ, which isn't calculated. Correlations that make electrons heavier are left out."], "values": {"plasma_frequency_eV": 3.51, "rms_fermi_velocity_1e5_m_per_s": 5.08, "resistivity_times_mean_free_path_1e-16_ohm_m2": 21.8, "lowest_plasma_frequency_eV": 2.88, "highest_plasma_frequency_eV": 3.78, "resistivity_times_mean_free_path_along_best_axis_1e-16_ohm_m2": 19.0, "resistivity_times_mean_free_path_along_worst_axis_1e-16_ohm_m2": 30.9}, "structure": {"cell": {"a": 3.153, "c": 7.918}, "sites": [["Mg", "1a", 0, 0, 0], ["Hf", "1a", 0, 0, 0.415], ["Zr", "1b", 0.5, 0.5, 0.6857], ["Cu", "1b", 0.5, 0.5, 0.2056]], "relaxed_in": "r²SCAN", "starting_structure": "a calculated one from the Alexandria database"}, "ground_state": {"method": "r²SCAN", "program": "dft", "energy_above_hull_meV_per_atom": 14, "magnetic_order": "none"}, "notes_on_the_results": {"notes": ["The plasma frequency is 3.78 eV in the ab plane and 2.88 along c, with a root mean square of 3.51. On their own k-mesh, these sums have 0.36 states per eV and atom at the Fermi level.", "The resistivity times λ is 19.0 × 10⁻¹⁶ Ω m² in the ab plane and 30.9 along c, with a harmonic mean of 21.8."]}, "run_times": {"this_property": ["r²SCAN single point with band energies, 5 runs (4 atoms, 588 k-points): from 14 s (bands at 105 k-points) to 20 s (bands at 594 k-points) on 4 vCPUs (AMD EPYC), summing to 88 s.", "BoltzTraP2, band interpolation and Boltzmann transport, 3 runs (4 atoms, 3 bands): from 4 s (105 irreducible k-points) to 5 s (594 irreducible k-points) on 4 vCPUs (Intel Xeon), summing to 13 s.", "Together these used 6.7 vCPU-minutes."]}}